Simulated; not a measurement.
{"material": "amorphous Y₀.₅Zr₀.₅O₁.₂₇N₀.₃₂ on 4H-SiC", "family": "amorphous insulators on GaN and silicon carbide", "design": {"channel": "4H-SiC", "host": "Y", "guest": "Zr", "share": 0.5, "nitrogen": 0.2}, "what": "one cell of amorphous Y₀.₅Zr₀.₅O₁.₂₇N₀.₃₂", "formula": "Y19Zr19N11O50", "method": "Quenched from the melt with the learned potential PET-MAD, which also gave the vibrations, and relaxed with its cell in r²SCAN (our DFT code). The gap with vibrations is from one snapshot, so its difference from the gap at rest is noisy. A gap is at Γ. It passes over one filled level for every 20 anions, and up to as many empty ones that are spread over fewer than ten atoms. The optical permittivity is from r²SCAN in VASP.", "check_against_measurements": {"summary": "Barriers for holes were compared with 18 photoemission values from three groups, mostly of simple oxides on GaN. A change of insulator within one group's values was 0.63 eV off, against 1.03 eV for predicting no change, but among the metal oxides alone it was hardly better than predicting no change. Barriers for electrons failed the same check (1.6 eV off, no better than no change), and oxynitrides, the interface's own dipole and the other properties are unchecked.", "properties": {"barrier for holes": {"bar": "missed, with an error in a change of 0.63 eV, where 0.5 was allowed and predicting no change gives 1.03", "least_change_taken_as_resolved": "0.65 eV"}}, "failed": {"barrier for electrons": "an error in a change of 1.63 eV, against a bar of 0.50 and 1.60 for predicting no change"}}, "known_limit": "Against 12 measured cases on GaN and SiC, ten of this method's conduction edges were within about 0.8 eV, as often high as low. MgO's was about 3 eV too low, and that of an oxide of Al and Ti 1.5 eV too high. So a change in the barrier for electrons between insulators was no better than predicting none.", "caveats": ["By our own rule, a cell is partly crystallised if its cations' strongest Bragg peak is over half a perfect crystal's. Glassy ones have 0.15 to 0.4 of it, and some lie between.", "The hybrid's gaps of these glasses can miss those of real films by about 2 eV either way. Silica's is 9.9 eV against a measured 8.9 (Afanas'ev and Stesmans, 2000), and MgO's barriers on GaN are 2.3 eV for holes and 0.1 for electrons, against a measured 1.2 and 2.8 (Supardan and colleagues, 2019)."], "quench_ps": 14.1, "partly_crystallised": true, "density_g_cm3": 5.2, "optical_permittivity_zz": 4.716, "gap_ev": {"r2scan": 3.671, "hse06": 4.492, "dielectric_dependent_pbe0": 4.928, "dielectric_dependent_pbe0_with_vibrations": 4.734}, "cations": {"Y": {"anions_around": 6.158, "median_bond_angstrom": 2.289}, "Zr": {"anions_around": 5.947, "median_bond_angstrom": 2.136}}, "largest_force_left_ev_angstrom": 0.035, "structure_from_learned_potential": {"lattice_angstrom": [[11.245, 0.0, 0.0], [0.0, 11.245, 0.0], [0.0, 0.0, 11.245]], "sites_fractional": [["Zr", 0.5168, 0.6197, 0.2688], ["Zr", 0.585, 0.7689, 0.5277], ["O", 0.9335, 0.9286, 0.075], ["Y", 0.6229, 0.1755, 0.898], ["Y", 0.7999, 0.5125, 0.4038], ["O", 0.557, 0.315, 0.0273], ["Zr", 0.7835, 0.2094, 0.5992], ["Y", 0.249, 0.7119, 0.101], ["O", 0.4484, 0.0736, 0.04], ["O", 0.7215, 0.9623, 0.2169], ["Zr", 0.2757, 0.4499, 0.2887], ["N", 0.8784, 0.6711, 0.0523], ["O", 0.7559, 0.7885, 0.5934], ["Y", 0.0811, 0.9619, 0.2389], ["O", 0.4826, 0.1547, 0.7709], ["O", 0.3879, 0.7103, 0.9473], ["O", 0.1841, 0.5743, 0.3986], ["Zr", 0.1023, 0.2171, 0.6194], ["O", 0.4968, 0.6406, 0.6179], ["O", 0.0352, 0.4067, 0.9709], ["Y", 0.299, 0.1591, 0.4224], ["Zr", 0.4661, 0.2037, 0.1649], ["Zr", 0.8253, 0.0706, 0.1146], ["N", 0.3524, 0.5672, 0.1801], ["O", 0.9307, 0.8559, 0.3516], ["N", 0.8867, 0.8212, 0.81], ["N", 0.2213, 0.9758, 0.3887], ["O", 0.5664, 0.8523, 0.7007], ["Y", 0.9757, 0.2785, 0.3364], ["O", 0.379, 0.9244, 0.8629], ["Zr", 0.9867, 0.7903, 0.9549], ["O", 0.3898, 0.2999, 0.3201], ["Y", 0.4429, 0.9943, 0.6731], ["O", 0.8539, 0.4, 0.2288], ["Y", 0.8349, 0.6207, 0.6722], ["Y", 0.1198, 0.5079, 0.8132], ["Zr", 0.869, 0.3367, 0.8521], ["Zr", 0.6851, 0.3832, 0.1499], ["O", 0.8032, 0.4428, 0.0104], ["Y", 0.803, 0.7828, 0.2278], ["O", 0.3125, 0.8955, 0.1048], ["N", 0.5995, 0.5525, 0.099], ["Zr", 0.9502, 0.5054, 0.1148], ["Zr", 0.1826, 0.942, 0.5623], ["Y", 0.6454, 0.0698, 0.3715], ["Zr", 0.0443, 0.6901, 0.3887], ["O", 0.3274, 0.3345, 0.1096], ["O", 0.0974, 0.4068, 0.2086], ["O", 0.4347, 0.7374, 0.403], ["O", 0.4149, 0.512, 0.4001], ["O", 0.9234, 0.6138, 0.2735], ["N", 0.2724, 0.1157, 0.6191], ["N", 0.1365, 0.679, 0.934], ["O", 0.1321, 0.9244, 0.8899], ["O", 0.6946, 0.5039, 0.5651], ["O", 0.8522, 0.3256, 0.4778], ["Zr", 0.2653, 0.0295, 0.9716], ["Y", 0.3917, 0.8976, 0.3034], ["O", 0.7083, 0.3086, 0.765], ["O", 0.7724, 0.037, 0.7215], ["Zr", 0.709, 0.8793, 0.7994], ["O", 0.1838, 0.3493, 0.7121], ["N", 0.9402, 0.2304, 0.722], ["O", 0.3067, 0.8423, 0.6443], ["O", 0.6299, 0.4666, 0.3071], ["Zr", 0.4971, 0.8722, 0.0091], ["O", 0.948, 0.1219, 0.2289], ["O", 0.6969, 0.5757, 0.8075], ["O", 0.4339, 0.3591, 0.6046], ["O", 0.8179, 0.0765, 0.4776], ["O", 0.0349, 0.0277, 0.631], ["O", 0.5308, 0.9383, 0.4805], ["O", 0.9382, 0.4928, 0.77], ["O", 0.2432, 0.6235, 0.7161], ["O", 0.0725, 0.8018, 0.5329], ["O", 0.6191, 0.2017, 0.5203], ["O", 0.6744, 0.7006, 0.3623], ["Y", 0.1541, 0.2777, 0.0563], ["Y", 0.4333, 0.4774, 0.0153], ["O", 0.2459, 0.1927, 0.8987], ["N", 0.1318, 0.2583, 0.4485], ["O", 0.1678, 0.0937, 0.1119], ["N", 0.6421, 0.2182, 0.2263], ["Y", 0.8945, 0.9121, 0.5413], ["O", 0.4125, 0.4183, 0.8337], ["Y", 0.3238, 0.631, 0.5353], ["Y", 0.945, 0.0513, 0.8162], ["Zr", 0.2681, 0.7655, 0.8229], ["Y", 0.5372, 0.3591, 0.4396], ["N", 0.8384, 0.1753, 0.9604], ["O", 0.121, 0.7694, 0.2321], ["O", 0.4503, 0.0784, 0.2987], ["O", 0.6351, 0.7722, 0.9428], ["Y", 0.5648, 0.4791, 0.7072], ["O", 0.9338, 0.6058, 0.5077], ["O", 0.6426, 0.9865, 0.936], ["Zr", 0.3504, 0.2751, 0.7411], ["Zr", 0.718, 0.6161, 0.9767], ["O", 0.5124, 0.7918, 0.1728]]}, "structure_after_r2scan": {"lattice_angstrom": [[11.148, 0.018, 0.331], [0.018, 11.226, 0.092], [0.331, 0.092, 11.178]], "sites_fractional": [["Zr", 0.526, 0.6117, 0.2732], ["Zr", 0.5938, 0.7493, 0.5364], ["O", 0.9363, 0.9694, 0.0216], ["Y", 0.6053, 0.1597, 0.9024], ["Y", 0.7931, 0.5255, 0.4084], ["O", 0.5641, 0.3181, 0.0309], ["Zr", 0.7552, 0.2052, 0.6133], ["Y", 0.2412, 0.7013, 0.1081], ["O", 0.4509, 0.0936, 0.0343], ["O", 0.7442, 0.9682, 0.2147], ["Zr", 0.2791, 0.4543, 0.2921], ["N", 0.8766, 0.6854, 0.0583], ["O", 0.7641, 0.7983, 0.5986], ["Y", 0.081, 0.9669, 0.2412], ["O", 0.4645, 0.1448, 0.7756], ["O", 0.3875, 0.69, 0.9503], ["O", 0.1912, 0.6007, 0.3895], ["Zr", 0.0948, 0.2191, 0.6141], ["O", 0.4781, 0.6461, 0.6384], ["O", 0.0486, 0.4036, 0.9845], ["Y", 0.2725, 0.1473, 0.3934], ["Zr", 0.471, 0.2082, 0.1674], ["Zr", 0.8263, 0.0939, 0.108], ["N", 0.3678, 0.5709, 0.187], ["O", 0.9275, 0.8657, 0.3584], ["N", 0.8845, 0.806, 0.8086], ["N", 0.2173, 0.9532, 0.3877], ["O", 0.5642, 0.8611, 0.6871], ["Y", 0.9196, 0.2527, 0.3595], ["O", 0.3924, 0.9138, 0.8727], ["Zr", 0.9902, 0.7974, 0.9512], ["O", 0.3899, 0.2935, 0.3269], ["Y", 0.4581, 0.0113, 0.635], ["O", 0.8641, 0.4024, 0.2359], ["Y", 0.8623, 0.6329, 0.6762], ["Y", 0.1338, 0.4986, 0.8251], ["Zr", 0.8404, 0.3578, 0.8382], ["Zr", 0.6986, 0.3839, 0.1488], ["O", 0.8224, 0.4495, 0.0146], ["Y", 0.8024, 0.7839, 0.2308], ["O", 0.3334, 0.877, 0.1083], ["N", 0.6119, 0.5501, 0.0986], ["Zr", 0.9662, 0.5169, 0.1187], ["Zr", 0.1815, 0.9386, 0.5704], ["Y", 0.6479, 0.0601, 0.3655], ["Zr", 0.0403, 0.7014, 0.3905], ["O", 0.3284, 0.3358, 0.1206], ["O", 0.119, 0.4535, 0.1995], ["O", 0.4429, 0.726, 0.4068], ["O", 0.4124, 0.4994, 0.413], ["O", 0.9219, 0.6237, 0.2792], ["N", 0.2697, 0.1181, 0.594], ["N", 0.133, 0.6721, 0.9454], ["O", 0.1567, 0.9115, 0.8951], ["O", 0.693, 0.5726, 0.5784], ["O", 0.7693, 0.3352, 0.4838], ["Zr", 0.2834, 0.0292, 0.9738], ["Y", 0.4068, 0.8862, 0.3017], ["O", 0.6816, 0.3029, 0.7572], ["O", 0.7671, 0.0367, 0.7157], ["Zr", 0.7063, 0.8692, 0.7862], ["O", 0.1848, 0.3471, 0.698], ["N", 0.9184, 0.2402, 0.7073], ["O", 0.3102, 0.8517, 0.6469], ["O", 0.6297, 0.4573, 0.3109], ["Zr", 0.501, 0.8404, 0.002], ["O", 0.9661, 0.1491, 0.1981], ["O", 0.7279, 0.5241, 0.8165], ["O", 0.4577, 0.3632, 0.6223], ["O", 0.8284, 0.0993, 0.462], ["O", 0.0339, 0.0325, 0.646], ["O", 0.5461, 0.918, 0.4596], ["O", 0.9561, 0.4916, 0.7696], ["O", 0.23, 0.6339, 0.7165], ["O", 0.0564, 0.8042, 0.5467], ["O", 0.5891, 0.1581, 0.535], ["O", 0.681, 0.6909, 0.3622], ["Y", 0.15, 0.2733, 0.0798], ["Y", 0.439, 0.4794, 0.0188], ["O", 0.2323, 0.1899, 0.9057], ["N", 0.0985, 0.2475, 0.4363], ["O", 0.2038, 0.0887, 0.135], ["N", 0.6584, 0.2113, 0.2205], ["Y", 0.8955, 0.9295, 0.5442], ["O", 0.3858, 0.4213, 0.8433], ["Y", 0.3188, 0.6305, 0.537], ["Y", 0.9266, 0.065, 0.8247], ["Zr", 0.2733, 0.7664, 0.8274], ["Y", 0.5355, 0.3383, 0.4446], ["N", 0.8122, 0.1933, 0.9515], ["O", 0.0959, 0.781, 0.21], ["O", 0.4539, 0.0727, 0.2951], ["O", 0.6238, 0.7385, 0.8999], ["Y", 0.5638, 0.4922, 0.715], ["O", 0.945, 0.5905, 0.5054], ["O", 0.6391, 0.9639, 0.934], ["Zr", 0.3455, 0.2771, 0.7459], ["Zr", 0.7338, 0.6149, 0.9735], ["O", 0.5449, 0.7868, 0.1729]]}, "run_times": ["r²SCAN and HSE06 on the channel's crystal in our DFT code (8 atoms): 8 s on 16 vCPUs (Intel Xeon).", "melt, quench and vibrations of the glass with PET-MAD, 6 runs (99 atoms): 1,512 to 1,624 s each on 4 vCPUs (AMD EPYC).", "r²SCAN relaxation of the glass in our DFT code, 6 runs (99 atoms): 198 to 818 s each on 16 vCPUs (AMD EPYC, Intel Xeon).", "levels of the glass in our DFT code, once with HSE06 and twice with dielectric-dependent PBE0, 6 runs (99 atoms): 198 to 499 s each on 16 vCPUs (AMD EPYC, Intel Xeon).", "melt and quench of the insulator on the channel with PET-MAD, 10 runs (272 atoms): 671 to 1,394 s each on 16 vCPUs (AMD EPYC, Intel Xeon).", "r²SCAN relaxation of the stack in our DFT code, 10 runs (368 atoms): 184 to 492 s each on 16 vCPUs (AMD EPYC, Intel Xeon)."]}